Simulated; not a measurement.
{"formula": "BiSb3S6", "space_group": "P2_1/m", "property": "spin–orbit splittings at the band edges", "method": {"name": "r²SCAN with spin–orbit coupling", "program": "dft", "known_error": "In our tests on 11 semiconductors with no atom heavier than tellurium, r²SCAN's split-off energies were typically 5% under the measured ones (in Carrier and Wei, arXiv:cond-mat/0403409), while its gaps are usually too narrow, and its spin splittings have had only one test against measurement (Sakano et al., arXiv:1205.3005)."}, "notes": ["The bands, and so the gap, were made self-consistent with spin–orbit coupling, with no atom moved.", "The crystal has an inversion, which with time reversal keeps every level twofold, so no band's spins are split.", "Coordinates of k are in the reciprocal axes of the conventional cell.", "The remaining notes are on the crystal's structure and ground state.", "Without spin–orbit coupling, a narrow gap in r²SCAN+rVV10 of a compound of Sb, Te, Hg or Tl can be too wide as well as too narrow.", "With spin–orbit coupling a gap in r²SCAN+rVV10 is usually too narrow, so it needn't be nearer the real one than the gap without."], "structure": {"cell": {"a": 11.314, "b": 3.868, "c": 11.591, "beta": 100.21}, "sites": [["Bi", "2e", 0.1803, 0.25, 0.0144], ["Sb", "2e", 0.3419, 0.25, 0.4112], ["Sb", "2e", 0.5783, 0.25, 0.1589], ["Sb", "2e", 0.9665, 0.25, 0.6916], ["S", "2e", 0.1245, 0.25, 0.4525], ["S", "2e", 0.2715, 0.25, 0.7945], ["S", "2e", 0.62, 0.25, 0.4437], ["S", "2e", 0.6159, 0.25, 0.9572], ["S", "2e", 0.7844, 0.25, 0.7751], ["S", "2e", 0.9591, 0.25, 0.1152]], "relaxed_in": "r²SCAN+rVV10", "starting_structure": "a calculated one from the Alexandria database"}, "values": {"r²SCAN_gap_without_the_coupling_eV": 1.02, "r²SCAN_gap_with_the_coupling_eV": 0.89, "valence_top_at": "zone-boundary point k = (0, 0, 0.5)", "conduction_bottom_at": "near k = (0.17, 0, 0)", "valence_spin_splitting_meV": 0, "valence_spin_splitting_coefficient_α_eV_Å": 0, "conduction_spin_splitting_meV": 0, "conduction_spin_splitting_coefficient_α_eV_Å": 0}, "ground_state": {"method": "r²SCAN+rVV10", "program": "dft", "energy_above_hull_meV_per_atom": 22, "magnetic_order": "none"}, "notes_on_the_results": {"notes": ["Without the coupling, neither edge is a threefold level that lies clear of the other bands, so no split-off energy is given."]}, "run_times": {"this_property": ["r²SCAN single point (20 atoms, 20 k-points): 11 s on 4 vCPUs (AMD EPYC).", "r²SCAN single point (20 atoms, 90 k-points): 12 s on 16 vCPUs (AMD EPYC).", "r²SCAN single point with band energies, 3 runs (20 atoms, 20 k-points): from 8 s (bands at 22 k-points) to 16 s (bands at 72 k-points) on 16 vCPUs (AMD EPYC), summing to 36 s.", "r²SCAN+SOC single point with band energies (20 atoms, 20 k-points, with a search for the band edges over many further k-points): 25 s on 16 vCPUs (AMD EPYC).", "Together these used 20 vCPU-minutes."]}}